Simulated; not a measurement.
{"formula": "SrMg2(PO4)2", "space_group": "P-3", "property": "elastic stiffness", "method": {"name": "r²SCAN, from the stresses under strains of about 1% with the atoms relaxed, at 0 K", "program": "dft", "known_error": "In our tests of r²SCAN on semiconductors and insulators without moments, the bulk modulus was typically 6% from the measured one (167 crystals), and the shear modulus 4%, mostly too high (57)."}, "notes": ["The constants are the independent ones, in Voigt's notation, with x along a and y in the plane of a and b.", "The first three moduli are a polycrystal's, as Hill's means of Reuss's and Voigt's bounds, and they give the sound speeds and the Debye temperature. The hydrostatic bulk modulus is a single crystal's, in the limit of zero pressure. The minimum conductivity is Cahill's estimate of what vibrations alone would carry in the same solid fully disordered, at high temperature, and isn't the crystal's.", "An elastically stable crystal can still have unstable vibrations.", "The remaining notes are on the crystal's structure and ground state.", "The gap in r²SCAN is typically 20 to 30% too narrow, by our tests."], "structure": {"cell": {"a": 5.234, "c": 7.845}, "sites": [["Sr", "1a", 0, 0, 0], ["Mg", "2d", "1/3", "2/3", 0.3038], ["P", "2d", "1/3", "2/3", 0.7367], ["O", "2d", "1/3", "2/3", 0.5442], ["O", "6g", 0.0373, 0.4122, 0.8051]], "relaxed_in": "r²SCAN", "starting_structure": "a calculated one, made by putting other elements into a structure from the Materials Project or the Crystallography Open Database and relaxing it with the learned potential PET-OMat"}, "values": {"bulk_modulus_GPa": 81.4, "shear_modulus_GPa": 29.0, "young_modulus_GPa": 77.7, "poisson_ratio": 0.34, "elastically_stable": true, "elastic_constants_GPa": {"C11": 126, "C12": 61.1, "C13": 59.8, "C33": 119, "C44": 26.3, "C14": 6.6, "C15": -0.5}, "density_g_per_cm3": 2.91, "hydrostatic_bulk_modulus_GPa": 81.4, "bulk_modulus_bounds_GPa": [81.4, 81.4], "shear_modulus_bounds_GPa": [28.2, 29.7], "universal_anisotropy_index": 0.27, "bulk_over_shear_modulus": 2.81, "young_moduli_along_x_y_z_GPa": [83.1, 83.1, 81.2], "linear_compressibilities_along_x_y_z_per_TPa": [3.92, 3.92, 4.45], "longitudinal_sound_speed_km_per_s": 6.42, "transverse_sound_speed_km_per_s": 3.16, "mean_sound_speed_km_per_s": 3.54, "debye_temperature_K": 434, "minimum_lattice_thermal_conductivity_W_per_m_K": 1.2}, "ground_state": {"method": "r²SCAN", "program": "dft", "energy_above_hull_meV_per_atom": 24, "magnetic_order": "none"}, "run_times": {"this_property": ["r²SCAN relaxation in a fixed cell for the elastic constants, 5 runs (13 atoms, 150 k-points): from 6 s (1 step) to 21 s (5 steps) on 16 vCPUs (AMD EPYC), summing to 82 s."]}}